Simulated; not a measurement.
{"formula": "Zr4NiN2", "space_group": "Cmcm", "property": "orbital make-up of the electronic states", "method": {"name": "r²SCAN, with Löwdin's projections of the states", "program": "our DFT code", "known_error": "In our tests on 61 crystals, our DFT code and VASP agreed within 0.05 eV on a centre and 1 point on a share nine times in ten, but another choice of orbitals often changes a share by 10 to 60% of itself, and typically moves a centre by 0.1 eV, or by 0.3 for an early metal's d and 0.7 for a metal's p."}, "notes": ["Our DFT code projects the states on free atoms' orbitals, made orthogonal by Löwdin's method, and our own script averages over energy, so counts and shares are approximate.", "A shell's centre is the mean energy of the middle 80% of its filled states, over all its element's atoms, and its marks are the means around their 10% and 90% points. Its count includes its share of the bonds, so a formally empty shell has one too.", "What a shell has below the lowest energy that is counted, as in the 2s bands of N, O and F, is left out, so its count can be short.", "Energies are from the Fermi level, and states are counted down to −12 eV. A shell may have gaps between its marks, so its centre is a mean and needn't be a level. Weight in a distant band can pull a mark far out, and the centre too.", "Densities of states are of both spins, and are converged to about 5%, except beside narrow peaks and in dips. Those at the Fermi level are averaged over about 0.1 eV, so beside a steep edge they take in its tail.", "The rest of the states lies in shells that aren't named, such as most elements' outer s, or in no orbital, as between the atoms. Most metals' empty p shells aren't projected on, so their neighbours' counts and shares take in part of that weight."], "structure": {"cell": {"a": 3.296, "b": 10.975, "c": 11.65}, "sites": [["Zr", "4a", 0, 0, 0], ["Zr", "4c", 0, 0.4336, 0.25], ["Zr", "8f", 0, 0.2663, 0.6106], ["Ni", "4c", 0, 0.1131, 0.25], ["N", "8f", 0, 0.3659, 0.0604]], "relaxed_in": "r²SCAN", "starting_structure": "a calculated one from the Alexandria database"}, "values": {"filled_shells": {"Zr 4d": {"electrons_per_atom": 2.8, "centre_eV": -2.52, "lower_mark_eV": -5.4, "upper_mark_eV": -0.4}, "Ni 3d": {"electrons_per_atom": 8.8, "centre_eV": -2.4, "lower_mark_eV": -2.9, "upper_mark_eV": -1.3}, "N 2p": {"electrons_per_atom": 4.1, "centre_eV": -4.83, "lower_mark_eV": -5.9, "upper_mark_eV": -3.3}}, "states_at_the_fermi_level_per_eV_per_atom": 0.59, "mean_states_per_eV_per_atom_in_ranges_from_the_fermi_level": {"−1.5 to 0 eV": 0.65, "−0.3 to 0 eV": 0.51, "0 to 0.3 eV": 0.59, "0 to 1.5 eV": 0.47}, "shares_at_the_fermi_level_percent": {"Zr 4d": 68, "Ni 3d": 18, "N 2p": 5, "the rest": 10}, "states_at_the_fermi_level_per_eV_per_atom_of_its_element": {"Zr 4d": 0.7, "Ni 3d": 0.72, "N 2p": 0.1}}, "ground_state": {"method": "r²SCAN", "program": "our DFT code", "energy_above_hull_meV_per_atom": 2, "magnetic_order": "none"}, "notes_on_the_results": {"notes": ["Within 1.5 eV of the Fermi level the density of states, per eV and atom and averaged over about 0.1 eV, is highest (0.99) at −1.15 eV. It stays above half of that from −1.68 to −0.68 eV, which reaches beyond those 1.5 eV. Within 1.5 eV of the Fermi level it is lowest (0.36) at +0.45 eV."]}, "run_times": {"this_property": ["Our DFT code, r²SCAN single point with density of states (14 atoms, 363 k-points, 2,646-point k-mesh for the density of states): 46 s on 16 vCPUs (AMD EPYC)."]}}